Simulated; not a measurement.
{"formula": "FePdO4", "space_group": "I4_1md", "property": "band gap", "method": {"name": "HSE06, without phonons or spin–orbit coupling", "program": "dft", "known_error": "In our tests HSE06 and r²SCAN disagreed on which magnets are half-metals, as on Co₂MnSi and Co₂FeSi, and we have no test of one spin's gap against measurement."}, "notes": ["HSE06 exaggerates a metal's splitting of the spins, and can make a half-metal of one that really has no such gap, or no moments.", "The calculation keeps the crystal's symmetry, so it could miss a gap that needs orbitals or charges to order, or atoms to pair.", "The remaining notes are on the crystal's structure and ground state.", "r²SCAN+U can choose the wrong magnetic order, or give one to a crystal that really has none."], "caution": "Some of these results are doubtful; see the notes after them.", "structure": {"cell": {"a": 6.378, "c": 6.06}, "sites": [["Fe", "4a", 0, 0, 0], ["Pd", "4a", 0, 0, 0.4964], ["O", "8b", 0, 0.1914, 0.7552], ["O", "8b", 0, 0.1921, 0.2384]], "relaxed_in": "r²SCAN+U (U = 2.5 eV on Fe)", "starting_structure": "a calculated one from the Alexandria database"}, "values": {"band_gap_eV": 0.0, "gap_of_one_spin_eV": 1.67, "sizes_of_the_largest_moments_within_atomic_spheres_μB": {"Fe": 3.51}}, "ground_state": {"method": "r²SCAN+U", "program": "dft", "energy_above_hull_meV_per_atom": 95, "band_gap_eV": 0.0, "magnetic_order": "ferromagnetic"}, "notes_on_the_results": {"notes": ["The valence and conduction bands overlap, by at least 0.34 eV.", "It is a half-metal in HSE06: the minority spin has a gap of 1.67 eV, with the Fermi level about 0.7 eV above the gap's lower edge.", "HSE06's state is the lower of two that were found with the d or f orbitals filled differently, by 67 meV per atom.", "In r²SCAN+U it isn't a half-metal.", "The remaining notes are on the crystal's structure and ground state.", "The crystal comes out as a metal with its U, which suits insulators: a U favours moments, and an order of charges or orbitals that would open a gap can be missed."]}, "run_times": {"this_property": ["HSE06 single point with band energies, 2 runs (12 atoms, 5×5×5 k-mesh, bands at 13 k-points, spin-polarised): 5.8 to 6.4 min each on 16 vCPUs (AMD EPYC).", "PBEsol+U single point, 6 runs (12 atoms, 3×3×3 k-mesh, spin-polarised): 7 to 10 s each on 4 vCPUs (AMD EPYC), summing to 49 s.", "PBEsol+U search for the lowest filling of the orbitals (12 atoms, 3×3×3 k-mesh, spin-polarised, light settings): 6 s on 4 vCPUs (AMD EPYC).", "Together these used 3.3 vCPU-hours."]}}